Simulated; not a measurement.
{"formula": "Ta3C2P", "space_group": "P6_3/mmc", "property": "Bader charges", "method": {"name": "r²SCAN, with Bader's analysis of the density", "program": "our DFT code", "known_error": "In our tests on over 100 crystals, our DFT code's and VASP's mean charges of an element differed by 0.01 e in the median, and by about 0.3 e at most, in perchlorates, where our DFT code's match a calculation with all the electrons."}, "notes": ["Sites are numbered by element in the order of the structure's list, and are given only where an element's atoms differ by 0.05 e or more.", "A Bader charge is not an oxidation state: in a salt it's usually smaller, and in an alloy it also counts how the atoms share the space.", "Our own script averages the atoms' charges, and gives any maximum of the density on a bond between two like atoms of a non-metal or metalloid to those atoms.", "Electrons between the atoms, as in an electride, count as an atom's unless the density has a maximum there.", "The values leave out spin–orbit coupling."], "values": {"mean_charges_e": {"Ta": 1.79, "C": -1.99, "P": -1.39}, "charges_of_unlike_sites_e": {"Ta1": 2.02, "Ta2": 1.67}, "mean_basin_volumes_Å3": {"Ta": 11.5, "C": 11.7, "P": 17.4}}, "structure": {"cell": {"a": 3.2, "c": 16.989}, "sites": [["Ta", "2a", 0, 0, 0], ["Ta", "4f", "1/3", "2/3", 0.1482], ["C", "4f", "1/3", "2/3", 0.5747], ["P", "2b", 0, 0, 0.25]], "relaxed_in": "r²SCAN", "starting_structure": "a calculated one from the Open Quantum Materials Database"}, "ground_state": {"method": "r²SCAN", "program": "our DFT code", "energy_above_hull_meV_per_atom": 57, "magnetic_order": "none"}, "run_times": {"this_property": ["Our DFT code, r²SCAN single point with Bader charges (12 atoms, 768 k-points): 23 s on 4 vCPUs (AMD EPYC)."]}}